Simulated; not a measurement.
{"formula": "BaCa2SnBr8", "space_group": "P2/m", "property": "relaxed structure and formation energy", "method": {"name": "r²SCAN+rVV10", "program": "dft"}, "notes": ["A learned potential took the relaxation's first steps, and DFT finished it. No distortion of lower symmetry was looked for, except any that an order of spins or orbitals brings, so the crystal may be unstable against one.", "The values with spin–orbit coupling rest on a further run, with no atom moved. All the others leave it out.", "The hull is built from a list of measured and predicted phases of these elements, in the same method. Most of those were relaxed by a learned potential and then loosely by DFT, which in a few left the potential's cell as it was.", "A label such as Br1 counts that element's sites, in the structure's order.", "The formation energy is relative to bcc Ba, fcc Ca, grey Sn and solid Br₂.", "Our list of phases has no other structure of this formula, so none was compared.", "The gap of a halide in r²SCAN+rVV10 is typically 25 to 35% too narrow, by our tests.", "With spin–orbit coupling a gap in r²SCAN+rVV10 is usually too narrow, so it needn't be nearer the real one than the gap without."], "values": {"formation_energy_eV_per_atom": -1.934, "energy_above_hull_meV_per_atom": 63, "cohesive_energy_eV_per_atom": 3.76, "band_gap_eV": 3.43, "gap_is_direct": true, "least_direct_gap_eV": 3.43, "density_g_per_cm3": 3.83, "volume_Å3_per_atom": 35.22, "magnetic_order": "none", "formation_energy_with_spin_orbit_eV_per_atom": -1.928, "band_gap_with_spin_orbit_eV": 3.33, "least_direct_gap_with_spin_orbit_eV": 3.33, "dimensions_of_bonding": 3, "is_polar": false, "nearest_neighbours_Å": {"Ca–Br": 2.88, "Sn–Br": 2.95, "Ba–Br": 3.17}, "neighbours": {"Ba": "6 Br (4 at 3.17 and 2 at 3.18 Å) [BaBr₆ octahedron, angles 83 to 97°]", "Ca": "6 Br (2 at 2.88 and 4 at 2.92 Å) [CaBr₆ octahedron, angles 77 to 100°]", "Sn": "6 Br (4 at 2.95 and 2 at 3.02 Å) [SnBr₆ octahedron]", "Br1": "2 Ca at 2.92 Å and 1 Ba at 3.18 Å", "Br2": "2 Ca at 2.92 Å and 1 Sn at 3.02 Å", "Br3": "1 Ca at 2.88 Å, 1 Sn at 2.95 Å and 1 Ba at 3.17 Å"}, "lowest_mixture_of_other_formulas": [{"formula": "CaBr2", "space_group": "R-3m", "share_of_atoms": 0.5, "formation_energy_eV_per_atom": -2.298, "structure_is_from": "Alexandria"}, {"formula": "BaBr2", "space_group": "Pnma", "share_of_atoms": 0.25, "formation_energy_eV_per_atom": -2.556, "structure_is_from": "the Materials Project"}, {"formula": "SnBr2", "space_group": "Pnma", "share_of_atoms": 0.25, "formation_energy_eV_per_atom": -0.832, "structure_is_from": "the Materials Project"}], "energy_above_that_mixture_meV_per_atom": 63}, "structure": {"cell": {"a": 6.751, "b": 8.923, "c": 7.015, "beta": 90.38}, "sites": [["Ba", "1a", 0, 0, 0], ["Ca", "2l", 0.5, 0.2562, 0.5], ["Sn", "1b", 0, 0.5, 0], ["Br", "2m", 0.2662, 0, 0.6273], ["Br", "2n", 0.2567, 0.5, 0.6486], ["Br", "4o", 0.2649, 0.2666, 0.1563]], "relaxed_in": "r²SCAN+rVV10", "before_relaxation": {"source": "a calculated one from the Alexandria database", "space_group": "P2/m", "cell": {"a": 6.893, "b": 9.105, "c": 7.173, "beta": 90.23}, "sites": [["Ba", "1a", 0, 0, 0], ["Ca", "2l", 0.5, 0.2562, 0.5], ["Sn", "1b", 0, 0.5, 0], ["Br", "2m", 0.2797, 0, 0.6394], ["Br", "2n", 0.2706, 0.5, 0.6593], ["Br", "4o", 0.2502, 0.2665, 0.1687]]}}, "notes_on_the_results": {"notes": ["Through its 6 Br, Ba shares edges with 2 Sn, and corners with 8 Ca. Through its 6 Br, Ca shares edges with 2 Ca, and corners with 4 Ba and 4 Sn. Through its 6 Br, Sn shares edges with 2 Ba, and corners with 8 Ca.", "The CaBr₂ in the mixture lies 7 meV per atom below a measured form, which is in space group Pnnm (COD 4031227).", "No moments survive from a start with parallel spins.", "The band gap is direct, at the zone-boundary point k = (0.5, 0.5, 0). Here k is in the reciprocal axes of the conventional cell."], "on_the_method": {"known_error": "On compounds with a large volume per atom in our tests, it missed measured formation enthalpies by 0.06 eV per atom and volumes by 1.7% on average. Its competing phases and elements may have used any of our builds. Put on one zero, their energies agreed within 0.13 meV per atom in nine of ten, but about one magnetic run in fifty ended in another state."}}, "run_times": {"relaxation_and_ground_state": ["The learned potential PET-MAD, first guess at the structure, which DFT may not use (12 atoms): 12 s on 4 vCPUs (AMD EPYC).", "r²SCAN+rVV10 single point, 2 runs (12 atoms): 10 s (16 k-points) and 20 s (24 k-points, spin-polarised) on 4 vCPUs (Intel Xeon).", "r²SCAN+rVV10 relaxation, 2 runs (12 atoms): 5 s (96 k-points, 2 steps) and 15 s (24 k-points, 7 steps) on 16 vCPUs.", "r²SCAN+rVV10 single point with band energies, 2 runs (12 atoms, 24 k-points): 8 s (bands at 28 k-points) and 22 s (bands at 71 k-points) on 16 vCPUs (Intel Xeon).", "r²SCAN+rVV10+SOC single point with band energies, 2 runs (12 atoms, 16 k-points): 13 s (bands at 12 k-points) and 16 s (with a search for the band edges over many further k-points) on 16 vCPUs (Intel Xeon).", "Together these used 24 vCPU-minutes."]}}